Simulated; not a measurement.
{"formula": "Nb4RhPt3", "space_group": "P4/mmm", "property": "optical response and colour of a metal", "method": {"name": "r²SCAN", "program": "dft", "known_error": "In our tests on 21 metals, its reflectance near 633 nm missed the measured one by 4 percentage points in the median, but by 19 to 28 in copper, TiN and AuAl₂, and in an earlier test by 38 in VN."}, "notes": ["The spectrum is that of independent particles, without local fields or spin–orbit coupling. The free electrons' damping isn't calculated, but taken as 0.1 eV. The transitions between bands are smeared by 0.1 eV, and their lifetimes, which would smooth peaks and dips, are left out.", "A reflectance is a flat surface's at normal incidence, and the colour is that of its mirror reflection in daylight. They and ε are means over polarisations. The film is free-standing and has that mean ε, and the sunlight is AM1.5G. The sphere is far smaller than the wavelength, and a value for a range is a mean over photon energy.", "The lowest plasmon is taken as the first energy at which ε₁ rises through zero with an ε₂ under 2, or under 5 if that zero is sharp. The strongest peak of energy loss can lie far higher. Over 8 eV ε₁ often grazes zero, so the plasmon can be many eV wide, and another zero could have counted. Its energy hasn't been tested against measurement."], "caution": "The crystal's structure or ground state is in some doubt; see the notes after the results.", "structure": {"cell": {"a": 2.809, "c": 16.24}, "sites": [["Nb", "2g", 0, 0, 0.1195], ["Nb", "2g", 0, 0, 0.3733], ["Rh", "1c", 0.5, 0.5, 0], ["Pt", "1d", 0.5, 0.5, 0.5], ["Pt", "2h", 0.5, 0.5, 0.2481]], "relaxed_in": "r²SCAN", "starting_structure": "a calculated one from the Alexandria database"}, "values": {"unscreened_plasma_energy_of_free_electrons_eV": 6.25, "least_unscreened_plasma_energy_over_polarisations_eV": 5.18, "polarisation_of_plasmon_and_onset": "across c", "lowest_plasmon_eV": 13.3, "interband_onset_eV": null, "reflectance_percent": {"450 nm": 57, "550 nm": 64, "633 nm": 64, "650 nm": 64}, "permittivity_at_633_nm": {"ε1": -7.5, "ε2": 35}, "interband_ε2": {"0.5 eV": 49, "0.75 eV": 33, "1 eV": 32, "1.25 eV": 33, "1.5 eV": 38, "2 eV": 34, "3 eV": 17, "5 eV": 13}, "plasmonic_quality_−ε1/ε2_at_633_nm": 0.21, "colour_CIELAB": {"L*": 84, "a*": -2, "b*": 6, "C*": 6}, "sunlight_absorbed_by_an_opaque_piece_percent": 35, "daylight_through_a_10_nm_film_percent": 14, "width_of_hyperbolic_range_eV": 0.0, "absorption_of_a_small_sphere_in_water_um2_per_um3": {"400 to 700 nm": 12, "700 to 1350 nm": 4.1}, "mean_interband_ε2_from_800_to_2500_nm": 35}, "ground_state": {"method": "r²SCAN", "program": "dft", "energy_above_hull_meV_per_atom": 20, "magnetic_order": "none"}, "notes_on_the_results": {"notes": ["The free electrons' plasma energy is 6.25 eV (6.7 across c and 5.2 along c). The plasmon is given for light polarised across c, where the crystal conducts best. That polarisation's ε₁ first rises through zero at 1.12 eV, but with an ε₂ of 41 that is too damped to count as a plasmon. The lowest zero that is sharp, or has little loss, is the plasmon at 13.30 eV.", "Up to 8 eV, the mean ε₂ of the transitions between bands has a local peak of 41 at 1.7 eV. For light polarised across c, the ε₂ of the transitions between bands is already over 1 at 0.3 eV, the lowest energy that is looked at, so no onset is given. A clear window, in which it stays under 1 just above the plasmon, is looked for only where the plasmon lies under 5 eV.", "At 633 nm, by axis, ε is −12 + 43i across c and 0.77 + 21i along c. Depending on the polarisation, it reflects 70% across c and 53% along c, a contrast of 16 points by the unrounded values.", "The absorption of a small sphere of it in water has no strong, clear peak between 0.5 and 5 eV, but rises to 40 μm² per μm³ by 5 eV. The sphere's plasmon needs ε₁ near −3.5 and a small ε₂.", "From 2.31 eV to 5.15 eV, ε₁ is negative for one polarisation and positive for another, and that is the widest of several such stretches. But to count as hyperbolic it has to be larger in size than ε₂ in both, and no such range is 0.05 eV wide. Within that stretch it comes nearest at 3.98 eV, where ε is −5.5 + 15i across c and 4.6 + 12i along c.", "The remaining notes are on the crystal's structure and ground state.", "The crystal lies 20 meV per atom above another structure of this formula, one from OQMD in space group C2/m."]}, "run_times": {"this_property": ["r²SCAN single point with independent-particle optics (8 atoms, 484 k-points, 242-point k-mesh for the optics, 143 bands, k·p interpolation between the k-points): 82 s on 4 vCPUs (AMD EPYC)."]}}